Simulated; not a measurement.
{"series": "one dangling bond's passivants (at H75, a dangling bond on N, backed by two Si) in a stack of SiO₂ on Si₃N₄, by the passivant", "what_changes": "the passivant", "about": "These values are gathered from the members' own records, and the series may have further members that aren't given here. A pair of members is compared in the methods that have both. The methods disagree on it if two put it in opposite orders, each by more than any stated margin, and it's otherwise too close to tell if one is within that margin. Signs are counted likewise. A percentage is null where the mean size is within the margin. Agreement between methods doesn't show that they're right.", "quantities": [{"quantity": "the energy that passivation takes up, in eV, with atoms exchanged with their elements and the Fermi level at mid-gap in amorphous Si₃N₄", "methods_and_checks": ["Plane-wave PAW DFT, with waves that fade out about a cutoff of 510 eV and end at 561, the one k-point (¼, ¼, ¼) and 0.01 eV of Gaussian smearing. The meta-GGA r²SCAN and the screened hybrid HSE06 each relaxed all the atoms, at a fixed lattice. The learned potential PET-MAD proposed the forms. Each defect is in its lowest held charge, and a group such as OH is whole unless a note says otherwise. A layer's band edges are calculated apart, in the same functional on a k-mesh, and lined up by the potential at its inner atoms. They are the bulk material's, and lack a thin layer's confinement, though a monolayer's are those of the lone sheet. A crystal's have r²SCAN's shift from spin–orbit coupling, which nothing else has, and a glass's lie in the tails of its bands. Against 10 measured activation energies of H₂'s reaction with dangling bonds and of the H's loss, with zero-point terms, HSE06 was 0.35 eV off on average (16% of their size). That missed our marks, but beat predicting no change between like cases. The others' mean misses were: HISS 0.36 eV (17%), r²SCAN 0.39 eV (18%). At the Si and Ge of a channel, its barriers counted from H₂ in the gas were on average 0.33 eV too low (21%), and its energies to free an H atom 0.48 eV too high (18%). Some of the measured barriers count from H₂ dissolved in the oxide, which could move that first error by 0.1 eV (6%) either way. Those are all in Si, SiGe, SiC or SiO₂, and no other material's, passivant's or step's energy was checked. r²SCAN's anharmonic X–H stretches were on average 2.6% from 12 measured ones, some of them on free surfaces. That failed our check, as it did no better between like cases than predicting no change. Against 10 measured levels of dangling bonds at Si and SiC under SiO₂, HSE06 was 0.58 eV off on average (28% of the gap). That failed our check, as it did no better between like cases than predicting no change. On Si its +1/0 levels were on average 0.31 eV too low (28%), and its 0/−1 levels 0.13 eV too high (12%). On SiC those of a C adatom over a second-layer C, which may not be the measured centre, were 2.01 eV too high (62%). Against 46 measured levels of main-group defects in bulk crystals, placed in the middle of such stacks' channels, HSE06 gave a value for 43, and was 0.13 eV off on average (7% of the gap). That missed our marks, but beat predicting no change between like cases. Against 24 measured levels of transition metals placed likewise, HSE06 was 0.18 eV off on average (13% of the gap). That passed our check. Against 9 measured levels in insulators, which are less surely assigned, HSE06 gave a value for 7, and was 0.54 eV off on average (8% of the insulator's calculated gap), mostly too low. That missed our marks, but beat predicting no change between like cases. Against 36 measured valence offsets at insulators, HSE06 was 0.73 eV off on average (36% of their size), mostly too low. That missed our marks, but beat predicting no change between like cases. HSE06's isotropic hyperfine couplings were a median of 22% from 9 measured ones. That missed our marks, but beat predicting no change between like cases. For SiO₂ on Si₃N₄, the HSE06 barrier for holes from amorphous Si₃N₄ into amorphous SiO₂, as a mean over its interfaces, is 0.28 eV (11%) under one laboratory's measurement. At the nitride's K centre (a dangling bond on Si with three N behind it), HSE06 had the neutral's spin on that Si, as measured, at 6 of 6 sites, and the measured negative U at 2 of 6 sites (with no value at 1). The mean of its two levels was 1.22 eV too low (27% of the gap). This is no independent check. "], "members": [{"member": "H", "note": "At mid-gap HSE06 has the charge −1 when bare, and 0 with the passivant.", "HSE06": -1.81, "HISS": -2.02, "r²SCAN": -1.52}, {"member": "S in place of the N", "note": "At mid-gap HSE06 has the charge −1 when bare, and 0 with the passivant. With the passivant: In HSE06's charge +2 every held start rebonded, so that the defect left the site at which it was made, or spread into the glass. A level to a charge that stayed includes that rearrangement, which needn't be undone when the carrier returns.", "HSE06": -0.04, "HISS": -0.15, "r²SCAN": 0.32}, {"member": "Se in place of the N", "note": "At mid-gap HSE06 has the charge −1 when bare, and 0 with the passivant.", "HSE06": 0.84, "HISS": 0.76, "r²SCAN": 1.22}], "agreement": {"margin": 0.05, "all methods": {"on_each_member's_sign": {"agree": 2, "disagree": 1}, "on_each_pair's_order": {"agree": 3, "disagree": 0}}, "HISS against HSE06": {"on_each_member's_sign": {"agree": 2, "disagree": 0, "too_close_to_tell": 1}, "on_each_pair's_order": {"agree": 3, "disagree": 0}, "mean_difference": -0.133, "mean_absolute_difference_as_percent_of_the_mean_size": 14.9, "mean_absolute_difference_in_changes_between_members_as_percent_of_their_mean_size": 4.9}, "r²SCAN against HSE06": {"on_each_member's_sign": {"agree": 2, "disagree": 0, "too_close_to_tell": 1}, "on_each_pair's_order": {"agree": 3, "disagree": 0}, "mean_difference": 0.343, "mean_absolute_difference_as_percent_of_the_mean_size": 38.3, "mean_absolute_difference_in_changes_between_members_as_percent_of_their_mean_size": 3.4}}}, {"quantity": "the level +2/+1 with the passivant, in eV over the valence edge of amorphous Si₃N₄", "methods_and_checks": ["Plane-wave PAW DFT, with waves that fade out about a cutoff of 510 eV and end at 561, the one k-point (¼, ¼, ¼) and 0.01 eV of Gaussian smearing. The meta-GGA r²SCAN and the screened hybrid HSE06 each relaxed all the atoms, at a fixed lattice. The learned potential PET-MAD proposed the forms. Each defect is in its lowest held charge, and a group such as OH is whole unless a note says otherwise. A layer's band edges are calculated apart, in the same functional on a k-mesh, and lined up by the potential at its inner atoms. They are the bulk material's, and lack a thin layer's confinement, though a monolayer's are those of the lone sheet. A crystal's have r²SCAN's shift from spin–orbit coupling, which nothing else has, and a glass's lie in the tails of its bands. Against 10 measured activation energies of H₂'s reaction with dangling bonds and of the H's loss, with zero-point terms, HSE06 was 0.35 eV off on average (16% of their size). That missed our marks, but beat predicting no change between like cases. The others' mean misses were: HISS 0.36 eV (17%), r²SCAN 0.39 eV (18%). At the Si and Ge of a channel, its barriers counted from H₂ in the gas were on average 0.33 eV too low (21%), and its energies to free an H atom 0.48 eV too high (18%). Some of the measured barriers count from H₂ dissolved in the oxide, which could move that first error by 0.1 eV (6%) either way. Those are all in Si, SiGe, SiC or SiO₂, and no other material's, passivant's or step's energy was checked. r²SCAN's anharmonic X–H stretches were on average 2.6% from 12 measured ones, some of them on free surfaces. That failed our check, as it did no better between like cases than predicting no change. Against 10 measured levels of dangling bonds at Si and SiC under SiO₂, HSE06 was 0.58 eV off on average (28% of the gap). That failed our check, as it did no better between like cases than predicting no change. On Si its +1/0 levels were on average 0.31 eV too low (28%), and its 0/−1 levels 0.13 eV too high (12%). On SiC those of a C adatom over a second-layer C, which may not be the measured centre, were 2.01 eV too high (62%). Against 46 measured levels of main-group defects in bulk crystals, placed in the middle of such stacks' channels, HSE06 gave a value for 43, and was 0.13 eV off on average (7% of the gap). That missed our marks, but beat predicting no change between like cases. Against 24 measured levels of transition metals placed likewise, HSE06 was 0.18 eV off on average (13% of the gap). That passed our check. Against 9 measured levels in insulators, which are less surely assigned, HSE06 gave a value for 7, and was 0.54 eV off on average (8% of the insulator's calculated gap), mostly too low. That missed our marks, but beat predicting no change between like cases. Against 36 measured valence offsets at insulators, HSE06 was 0.73 eV off on average (36% of their size), mostly too low. That missed our marks, but beat predicting no change between like cases. HSE06's isotropic hyperfine couplings were a median of 22% from 9 measured ones. That missed our marks, but beat predicting no change between like cases. For SiO₂ on Si₃N₄, the HSE06 barrier for holes from amorphous Si₃N₄ into amorphous SiO₂, as a mean over its interfaces, is 0.28 eV (11%) under one laboratory's measurement. At the nitride's K centre (a dangling bond on Si with three N behind it), HSE06 had the neutral's spin on that Si, as measured, at 6 of 6 sites, and the measured negative U at 2 of 6 sites (with no value at 1). The mean of its two levels was 1.22 eV too low (27% of the gap). This is no independent check. "], "members": [{"member": "S in place of the N", "note": "With the passivant: In HSE06's charge +2 every held start rebonded, so that the defect left the site at which it was made, or spread into the glass. A level to a charge that stayed includes that rearrangement, which needn't be undone when the carrier returns.", "HSE06": 0.07, "HISS": 0.53, "TASK": -0.65, "r²SCAN": -0.71}, {"member": "Se in place of the N", "HSE06": 0.33, "HISS": 0.72, "TASK": -0.31, "r²SCAN": -0.36}], "agreement": {"margin": 0.05, "HISS against HSE06": {"on_each_member's_sign": {"agree": 2, "disagree": 0}, "on_each_pair's_order": {"agree": 1, "disagree": 0}, "mean_difference": 0.425, "mean_absolute_difference_as_percent_of_the_mean_size": 212.5, "mean_absolute_difference_in_changes_between_members_as_percent_of_their_mean_size": 26.9}, "TASK against HSE06": {"on_each_member's_sign": {"agree": 0, "disagree": 2}, "on_each_pair's_order": {"agree": 1, "disagree": 0}, "mean_difference": -0.68, "mean_absolute_difference_as_percent_of_the_mean_size": 340.0, "mean_absolute_difference_in_changes_between_members_as_percent_of_their_mean_size": 30.8}, "r²SCAN against HSE06": {"on_each_member's_sign": {"agree": 0, "disagree": 2}, "on_each_pair's_order": {"agree": 1, "disagree": 0}, "mean_difference": -0.735, "mean_absolute_difference_as_percent_of_the_mean_size": 367.5, "mean_absolute_difference_in_changes_between_members_as_percent_of_their_mean_size": 34.6}}}, {"quantity": "the level +1/0 with the passivant, in eV over the valence edge of amorphous Si₃N₄", "methods_and_checks": ["Plane-wave PAW DFT, with waves that fade out about a cutoff of 510 eV and end at 561, the one k-point (¼, ¼, ¼) and 0.01 eV of Gaussian smearing. The meta-GGA r²SCAN and the screened hybrid HSE06 each relaxed all the atoms, at a fixed lattice. The learned potential PET-MAD proposed the forms. Each defect is in its lowest held charge, and a group such as OH is whole unless a note says otherwise. A layer's band edges are calculated apart, in the same functional on a k-mesh, and lined up by the potential at its inner atoms. They are the bulk material's, and lack a thin layer's confinement, though a monolayer's are those of the lone sheet. A crystal's have r²SCAN's shift from spin–orbit coupling, which nothing else has, and a glass's lie in the tails of its bands. Against 10 measured activation energies of H₂'s reaction with dangling bonds and of the H's loss, with zero-point terms, HSE06 was 0.35 eV off on average (16% of their size). That missed our marks, but beat predicting no change between like cases. The others' mean misses were: HISS 0.36 eV (17%), r²SCAN 0.39 eV (18%). At the Si and Ge of a channel, its barriers counted from H₂ in the gas were on average 0.33 eV too low (21%), and its energies to free an H atom 0.48 eV too high (18%). Some of the measured barriers count from H₂ dissolved in the oxide, which could move that first error by 0.1 eV (6%) either way. Those are all in Si, SiGe, SiC or SiO₂, and no other material's, passivant's or step's energy was checked. r²SCAN's anharmonic X–H stretches were on average 2.6% from 12 measured ones, some of them on free surfaces. That failed our check, as it did no better between like cases than predicting no change. Against 10 measured levels of dangling bonds at Si and SiC under SiO₂, HSE06 was 0.58 eV off on average (28% of the gap). That failed our check, as it did no better between like cases than predicting no change. On Si its +1/0 levels were on average 0.31 eV too low (28%), and its 0/−1 levels 0.13 eV too high (12%). On SiC those of a C adatom over a second-layer C, which may not be the measured centre, were 2.01 eV too high (62%). Against 46 measured levels of main-group defects in bulk crystals, placed in the middle of such stacks' channels, HSE06 gave a value for 43, and was 0.13 eV off on average (7% of the gap). That missed our marks, but beat predicting no change between like cases. Against 24 measured levels of transition metals placed likewise, HSE06 was 0.18 eV off on average (13% of the gap). That passed our check. Against 9 measured levels in insulators, which are less surely assigned, HSE06 gave a value for 7, and was 0.54 eV off on average (8% of the insulator's calculated gap), mostly too low. That missed our marks, but beat predicting no change between like cases. Against 36 measured valence offsets at insulators, HSE06 was 0.73 eV off on average (36% of their size), mostly too low. That missed our marks, but beat predicting no change between like cases. HSE06's isotropic hyperfine couplings were a median of 22% from 9 measured ones. That missed our marks, but beat predicting no change between like cases. For SiO₂ on Si₃N₄, the HSE06 barrier for holes from amorphous Si₃N₄ into amorphous SiO₂, as a mean over its interfaces, is 0.28 eV (11%) under one laboratory's measurement. At the nitride's K centre (a dangling bond on Si with three N behind it), HSE06 had the neutral's spin on that Si, as measured, at 6 of 6 sites, and the measured negative U at 2 of 6 sites (with no value at 1). The mean of its two levels was 1.22 eV too low (27% of the gap). This is no independent check. "], "members": [{"member": "S in place of the N", "note": "With the passivant: In HSE06's charge +2 every held start rebonded, so that the defect left the site at which it was made, or spread into the glass. A level to a charge that stayed includes that rearrangement, which needn't be undone when the carrier returns.", "HSE06": 0.21, "HISS": 0.55, "TASK": -0.34, "r²SCAN": -0.29}, {"member": "Se in place of the N", "HSE06": 0.57, "HISS": 0.94, "TASK": 0.0, "r²SCAN": 0.03}], "agreement": {"margin": 0.05, "HISS against HSE06": {"on_each_member's_sign": {"agree": 2, "disagree": 0}, "on_each_pair's_order": {"agree": 1, "disagree": 0}, "mean_difference": 0.355, "mean_absolute_difference_as_percent_of_the_mean_size": 91.0, "mean_absolute_difference_in_changes_between_members_as_percent_of_their_mean_size": 8.3}, "TASK against HSE06": {"on_each_member's_sign": {"agree": 0, "disagree": 1, "too_close_to_tell": 1}, "on_each_pair's_order": {"agree": 1, "disagree": 0}, "mean_difference": -0.56, "mean_absolute_difference_as_percent_of_the_mean_size": 143.6, "mean_absolute_difference_in_changes_between_members_as_percent_of_their_mean_size": 5.6}, "r²SCAN against HSE06": {"on_each_member's_sign": {"agree": 0, "disagree": 1, "too_close_to_tell": 1}, "on_each_pair's_order": {"agree": 1, "disagree": 0}, "mean_difference": -0.52, "mean_absolute_difference_as_percent_of_the_mean_size": 133.3, "mean_absolute_difference_in_changes_between_members_as_percent_of_their_mean_size": 11.1}}}]}